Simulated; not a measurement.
{"formula": "BaAl2Si2O8", "space_group": "C2/c", "property": "spin–orbit splittings at the band edges", "method": {"name": "r²SCAN with spin–orbit coupling", "program": "dft", "known_error": "In our tests on 11 semiconductors with no atom heavier than tellurium, r²SCAN's split-off energies were typically 5% under the measured ones (in Carrier and Wei, arXiv:cond-mat/0403409), while its gaps are usually too narrow, and its spin splittings have had only one test against measurement (Sakano et al., arXiv:1205.3005)."}, "notes": ["The bands, and so the gap, were made self-consistent with spin–orbit coupling, with no atom moved.", "The crystal has an inversion, which with time reversal keeps every level twofold, so no band's spins are split.", "Coordinates of k are in the reciprocal axes of the conventional cell.", "The remaining notes are on the crystal's structure and ground state.", "The gap in r²SCAN is typically 20 to 30% too narrow, by our tests."], "structure": {"cell": {"a": 13.31, "b": 13.079, "c": 8.657, "beta": 100.89}, "sites": [["Ba", "8f", 0.1856, 0.25, 0.2173], ["Al", "8f", 0.0768, 0.1273, 0.534], ["Al", "8f", 0.1332, 0.4331, 0.8907], ["Si", "8f", 0.0763, 0.3648, 0.5251], ["Si", "8f", 0.1416, 0.0688, 0.9019], ["O", "8f", 0.0467, 0.3712, 0.9891], ["O", "8f", 0.0557, 0.1192, 0.9897], ["O", "8f", 0.1069, 0.25, 0.4762], ["O", "8f", 0.1175, 0.4356, 0.3967], ["O", "8f", 0.1309, 0.054, 0.402], ["O", "8f", 0.1353, 0.3863, 0.7033], ["O", "8f", 0.1395, 0.1137, 0.7275], ["O", "8f", 0.2496, 0.1123, 0.0028]], "relaxed_in": "r²SCAN", "starting_structure": "a calculated one from the Materials Project"}, "values": {"r²SCAN_gap_without_the_coupling_eV": 5.53, "r²SCAN_gap_with_the_coupling_eV": 5.53, "valence_top_at": "near k = (0.5, 0, −0.33)", "conduction_bottom_at": "Γ", "valence_spin_splitting_meV": 0, "valence_spin_splitting_coefficient_α_eV_Å": 0, "conduction_spin_splitting_meV": 0, "conduction_spin_splitting_coefficient_α_eV_Å": 0}, "ground_state": {"method": "r²SCAN", "program": "dft", "energy_above_hull_meV_per_atom": 0, "magnetic_order": "none"}, "notes_on_the_results": {"notes": ["Without the coupling, neither edge is a threefold level that lies clear of the other bands, so no split-off energy is given."]}, "run_times": {"this_property": ["r²SCAN+SOC single point with band energies (52 atoms, 18 k-points, with a search for the band edges over many further k-points): 76 s on 16 vCPUs (AMD EPYC)."]}}